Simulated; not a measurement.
{"formula": "TlAlSe2", "space_group": "I4/mcm", "property": "Seebeck coefficient against doping and temperature", "of": {"carriers": "electrons"}, "method": {"name": "Boltzmann equation at a constant relaxation time, on HSE06's bands with spin–orbit coupling, as our own script fitted them to its levels and r²SCAN's", "program": "The DFT code and BoltzTraP2 26.3.1", "known_error": "In our tests on 16 doped crystals with gaps under 1 eV in r²SCAN, it missed 66 measured coefficients by 20 μV/K in the median, and nine in ten by under 70."}, "notes": ["BoltzTraP2 interpolated the bands from 127 k-points that symmetry leaves distinct, and misses further points near the edges by about 1 meV.", "Each mass is that of one parabolic band with as many electrons and the same conductivity or Seebeck coefficient. Those are of the electrons alone, and count the undoped crystal's own among them.", "The values without an axis are for grains of all orientations side by side.", "While one sign of carrier conducts, the coefficient depends on how the relaxation time changes with energy, and not on its length. The second set of values has scattering in proportion to the density of states, which in doped crystals missed measurements by more, nearly always falling short, and sometimes had the wrong sign.", "Doping only moves the Fermi level in the static crystal's bands, which is crude at 10²¹ per cm³. Phonon drag and polarons are left out, and whether the crystal can be so doped or so heated isn't calculated.", "The remaining notes are on the crystal's structure and ground state.", "The measured crystal that matches it was made under high pressure, and may be only metastable at normal pressure.", "Without spin–orbit coupling, a narrow gap in r²SCAN+rVV10 of a compound of Sb, Te, Hg or Tl can be too wide as well as too narrow.", "With spin–orbit coupling a gap in r²SCAN+rVV10 is usually too narrow, so it needn't be nearer the real one than the gap without."], "caution": "Some of these results are doubtful; see the notes after them.", "structure": {"cell": {"a": 8.073, "c": 6.348}, "sites": [["Tl", "4a", 0, 0, 0.25], ["Al", "4b", 0, 0.5, 0.25], ["Se", "8h", 0.1593, 0.6593, 0]], "relaxed_in": "r²SCAN+rVV10", "starting_structure": "a calculated one from the Materials Project"}, "values": {"net_doping_per_cm3": [1e+18, 1e+19, 1e+20, 1e+21], "seebeck_coefficient_microvolt_per_K": {"300 K": [-342, -160, -50, null], "600 K": [-438, -247, -99, null], "900 K": [-420, -306, -141, null]}, "seebeck_coefficient_with_scattering_by_density_of_states_microvolt_per_K": {"300 K": [-290, -117, -23, null], "600 K": [-380, -191, -52, null], "900 K": [-412, -241, -82, null]}, "seebeck_coefficient_by_axis_microvolt_per_K": {"a": {"300 K": [-338, -156, -45, null], "600 K": [-430, -238, -90, null], "900 K": [-332, -294, -131, null]}, "c": {"300 K": [-345, -164, -53, null], "600 K": [-444, -253, -104, null], "900 K": [-489, -314, -147, null]}}, "conductivity_over_relaxation_time_1e18_per_ohm_m_s": {"300 K": [0.099, 0.97, 8.9, null], "600 K": [0.095, 0.94, 8.8, null], "900 K": [0.11, 0.91, 8.6, null]}, "conductivity_over_relaxation_time_by_axis_1e18_per_ohm_m_s": {"a": {"300 K": [0.066, 0.64, 5.2, null], "600 K": [0.061, 0.59, 5.1, null], "900 K": [0.071, 0.55, 4.9, null]}, "c": {"300 K": [0.16, 1.6, 16, null], "600 K": [0.16, 1.6, 16, null], "900 K": [0.18, 1.6, 16, null]}}, "undoped_seebeck_coefficient_microvolt_per_K": {"600 K": -185, "900 K": -144}, "undoped_seebeck_coefficient_with_scattering_by_density_of_states_microvolt_per_K": {"600 K": -602, "900 K": -414}, "undoped_seebeck_coefficient_by_axis_microvolt_per_K": {"a": {"600 K": 151, "900 K": 118}, "c": {"600 K": -703, "900 K": -513}}, "undoped_conductivity_over_relaxation_time_1e18_per_ohm_m_s": {"600 K": 0.0023, "900 K": 0.052}, "undoped_conductivity_over_relaxation_time_by_axis_1e18_per_ohm_m_s": {"a": {"600 K": 0.0021, "900 K": 0.046}, "c": {"600 K": 0.0027, "900 K": 0.065}}, "undoped_carriers_of_each_sign_per_cm3": {"600 K": 1.6e+16, "900 K": 3.8e+17}, "fermi_level_above_the_conduction_band_bottom_eV": {"300 K": [-0.04, 0.04, 0.23, null], "600 K": [-0.13, 0.0, 0.22, null], "900 K": [-0.24, -0.06, 0.19, null]}, "conductivity_mass_in_electron_masses": {"300 K": [0.29, 0.29, 0.32, null], "600 K": [0.3, 0.3, 0.32, null], "900 K": [0.31, 0.31, 0.33, null]}, "seebeck_mass_in_electron_masses": {"300 K": [0.31, 0.31, 0.36, null], "600 K": [0.33, 0.33, 0.38, null], "900 K": [0.35, 0.36, 0.4, null]}, "highest_power_factor_over_relaxation_time_1e10_W_per_m_K2_s": {"300 K": 2.6, "600 K": 9.7, "900 K": 20}, "doping_at_that_power_factor_per_cm3": {"300 K": 4e+20, "600 K": 4e+20, "900 K": 3e+20}, "seebeck_coefficient_at_that_power_factor_microvolt_per_K": {"300 K": -30, "600 K": -57, "900 K": -84}, "with_a_coefficient_of_at_least_100_microvolt_per_K": {"highest_power_factor_over_relaxation_time_1e10_W_per_m_K2_s": {"300 K": 2.6, "600 K": 8.5, "900 K": 19}, "doping_at_that_power_factor_per_cm3": {"300 K": 2e+19, "600 K": 1e+20, "900 K": 2e+20}, "seebeck_coefficient_at_that_power_factor_microvolt_per_K": {"300 K": -127, "600 K": -100, "900 K": -100}}, "gap_of_these_bands_eV": 0.79}, "ground_state": {"method": "r²SCAN+rVV10", "program": "dft", "energy_above_hull_meV_per_atom": 0, "magnetic_order": "none"}, "notes_on_the_results": {"notes": ["The bands are r²SCAN's, corrected by a fit to HSE06's own levels at 36 k-points. Near the edges the fit misses a point that is left out of it by about 1 meV, on average.", "The bands have a gap of 0.79 eV, against a gap of 0.63 eV in r²SCAN with spin–orbit coupling.", "Within 0.3 eV of their bottom, the conduction bands have minima at the zone-boundary point k = (1, 0, 0) (one valley). Here k is in the reciprocal axes of the conventional cell. Valleys with a barrier of under 15 meV between them count as one.", "The undoped crystal's own electrons and holes change the coefficient by 10 μV/K or more up to 10¹⁸ per cm³ at 900 K, and the second set's often at heavier doping and lower temperature too. Those values hang on the gap, and on giving electrons and holes the same relaxation time.", "The undoped values hang on the gap, and the coefficient above all on the assumption that electrons and holes have the same relaxation time. At 600 K they hold only for a perfect crystal, since a real one's defects can outnumber so few carriers. At 300 K the gap is too wide for the sums to give them.", "A null Seebeck coefficient at one doping is where the Fermi level would lie over 0.5 eV beyond the gap, which wasn't calculated.", "The highest power factor is sought among the dopings of 10¹⁷ to 10²¹ per cm³ that give the coefficient the carriers' own sign, and leave the Fermi level within 0.5 eV of the gap. At 300, 600 and 900 K its coefficient is under 100 μV/K in size, so the carriers' own conduction of heat would leave a poor thermoelectric."]}, "run_times": {"this_property": ["r²SCAN single point, 2 runs (8 atoms): 7 s (45 k-points) and 10 s (192 k-points) on 4 vCPUs (AMD EPYC).", "r²SCAN single point with band energies, 3 runs (8 atoms, 5×5×5 k-mesh): from 7 s (bands at 17 k-points) to 18 s (bands at 96 k-points) on 4 vCPUs (AMD EPYC), summing to 33 s.", "r²SCAN+SOC single point with band energies, 3 runs (8 atoms, 96 k-points): from 11 s (bands at 27 k-points) to 14 s (bands at 62 k-points) on 16 vCPUs, summing to 38 s.", "r²SCAN+SOC single point with band energies (8 atoms, 96 k-points, bands at 6 k-points): 27 s on 4 vCPUs (Intel Xeon).", "Gaussian-process model of a hybrid's correction to the bands, 3 runs: 1 s each on 4 vCPUs (AMD EPYC), summing to 3 s.", "HSE06+SOC single point with band energies, 2 runs (8 atoms, 3×3×3 k-mesh, light settings): 41 s (bands at 12 k-points) and 55 s (bands at 18 k-points) on 16 vCPUs (AMD EPYC).", "BoltzTraP2, band interpolation and Boltzmann transport (8 atoms, 4 bands, 127 irreducible k-points): 4 s on 4 vCPUs (AMD EPYC).", "BoltzTraP2, band interpolation and search for valleys (8 atoms, 4 bands, 127 irreducible k-points): 2 s on 4 vCPUs (AMD EPYC).", "Together these used 41 vCPU-minutes."]}}